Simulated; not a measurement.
{"formula": "BaHfSi3O9", "space_group": "P-6c2", "property": "point defect", "of": {"defect": "Er on Ba's site"}, "method": {"name": "HSE06 supercell at one k-point, with the atoms held where r²SCAN left them after a search in PBEsol, and corrected for its size, with the 4f electrons of Er held in the core, as many as Er³⁺ has", "program": "VASP 6.6.1, with our DFT code for the band gap and the permittivities, and pydefect 0.10.1 for the correction", "known_error": "This sort of defect wasn't checked systematically, but donors' levels deeper than 0.1 eV were 0.3 eV from measured ones on average, and anion vacancies' 0.5 eV; any level at which the 4f shell of Er gains or loses an electron is missing, and so is any charge that needs one."}, "notes": ["Charges from +1 to −1 were calculated, in a supercell of 84 atoms whose images lie 10.0 Å apart. There, at one mean-value k-point, away from Γ, VASP relaxed ten defect structures with PBEsol, and then, with r²SCAN, the best at each charge that the defect held. A relaxation stops, often at its first step in the second functional, once it is predicted to gain under 4 meV more in the first or 8 meV in the second, and that gain is counted. One that runs out of steps may have up to 50 meV left. The size correction (after Kumagai and Oba) uses a static permittivity of 8.5 to 8.9 by axis.", "VASP then ran HSE06 on three of the defect's structures and on the perfect cell, with the atoms held. Those are the states that were stable in r²SCAN or might become so, and the hybrid hasn't tested any other charge. The valence-band top is the perfect cell's highest level, moved by r²SCAN's step from its k-point to the true top, and the gap of 6.5 eV is HSE06's by our DFT code. These values leave out spin–orbit coupling, which hardly changes the ground state's gap.", "The remaining notes are on the crystal's structure and ground state.", "The gap in r²SCAN is typically 20 to 30% too narrow, by our tests."], "caution": "Some of these results are doubtful; see the notes after them.", "values": {"stable_charges": null, "transition_levels": null}, "structure": {"cell": {"a": 6.772, "c": 10.021}, "sites": [["Ba", "2a", 0, 0, 0], ["Hf", "2c", "1/3", "2/3", 0], ["Si", "6k", 0.4443, 0.0529, 0.25], ["O", "6k", 0.4202, 0.2827, 0.25], ["O", "12l", 0.0869, 0.4081, 0.1165]], "relaxed_in": "r²SCAN", "starting_structure": "a calculated one from the Materials Project"}, "ground_state": {"method": "r²SCAN", "program": "our DFT code", "energy_above_hull_meV_per_atom": 0, "magnetic_order": "none"}, "notes_on_the_results": {"notes": ["Its levels in HSE06 aren't settled, since not every run finished soundly.", "Counting from the valence-band top, the study from r²SCAN's energies, in the same gap, has (+1/0) at 5.27 eV; (0/−1) at 6.47 eV.", "These further numbers aren't settled. HSE06 has only a state at a charge of +1, and so no level."]}, "run_times": {"this_property": ["Our DFT code, r²SCAN single point (28 atoms, 48 k-points): 12 s on 4 vCPUs (AMD EPYC 9R45).", "Our DFT code, HSE06 single point with band energies (28 atoms, 18 k-points, bands at 1 k-point): 69 s on 16 vCPUs (AMD EPYC).", "Our DFT code, r²SCAN single point with band energies (28 atoms, 75 k-points, bands at 4 k-points): 25 s on 4 vCPUs (AMD EPYC).", "Our DFT code, r²SCAN DFPT Γ-point phonons, permittivity and Born charges with their ground state (28 atoms, 48 k-points, further k-points of its own for the field's response): 93 s on 16 vCPUs (AMD EPYC).", "pydefect, finite-size charge corrections, 10 runs: 2 to 3 s each on 4 vCPUs (AMD EPYC), summing to 21 s.", "Its runs, timed or not, include those on the perfect crystal, and the semilocal search for the defect's structures."]}}